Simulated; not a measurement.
{"formula": "TaCr", "space_group": "P6_3/mmc", "property": "electric field gradients and quadrupole couplings", "method": {"name": "r²SCAN", "program": "dft", "known_error": "In our tests on 74 crystals, none a known magnet or with a U, 83 quadrupole couplings lay typically 10% from the measured ones, but small ones can be far off, and in four salts with nearly degenerate d orbitals Fe's Mössbauer splittings were mostly 1.6 to 3 times too large."}, "notes": ["The gradients are for atoms at rest. Vzz is the tensor's principal value of largest size. A coupling is the size of eQVzz/h, for the isotope's tabulated quadrupole moment Q (Stone, IAEA, INDC(NDS)-0833, 2021). A site's number counts its element's sites in the structure's order.", "Spin–orbit coupling is left out, which can move the gradients at and beside Ta. In our tests it moved some heavy elements' by next to nothing, and Bi's in Bi₂Se₃ by over half.", "The remaining notes are on the crystal's structure and ground state.", "r²SCAN puts the magnetic metals Cr, Fe and Co too low in energy beside many of their compounds, so one that has been made can seem unstable, most of all where that element is among its competing phases.", "r²SCAN can give a metal moments that are too large, or that the real one lacks, and can choose the wrong order."], "caution": "Some of these results are doubtful; see the notes after them.", "values": {"sites": {"Ta1": {"Vzz_1e21_V_per_m2": -4.2, "asymmetry": 0.2, "isotope": "181Ta", "quadrupole_coupling_size_MHz": 322, "highest_NQR_line_MHz": 68.7}, "Ta2": {"Vzz_1e21_V_per_m2": 5.6, "asymmetry": 0.24, "isotope": "181Ta", "quadrupole_coupling_size_MHz": 429, "highest_NQR_line_MHz": 91.5}, "Cr": {"Vzz_1e21_V_per_m2": 1.33, "asymmetry": 0.29, "Vzz_axis": "at right angles to c", "isotope": "53Cr", "quadrupole_coupling_size_MHz": 4.83, "highest_NQR_line_MHz": 2.45}}}, "structure": {"cell": {"a": 5.003, "c": 8.351}, "sites": [["Ta", "2a", 0, 0, 0], ["Ta", "4f", "1/3", "2/3", 0.0636], ["Cr", "6h", 0.825, 0.65, 0.25]], "relaxed_in": "r²SCAN", "starting_structure": "a calculated one from the Open Quantum Materials Database"}, "ground_state": {"method": "r²SCAN", "program": "dft", "energy_above_hull_meV_per_atom": 116, "magnetic_order": "antiferromagnetic"}, "notes_on_the_results": {"notes": ["By Löwdin's projections, Cr's d orbitals hold 5.23 electrons, and dxy + dx²−y² − (dxz + dyz)/2 − dz² is +0.10, with z along the axis of Vzz. These counts move charge from anions to cations, so they compare only between sites with like neighbours, and to about 0.03 electron. A positive imbalance makes Vzz more positive, but uneven p orbitals, which aren't counted, often outweigh it.", "At Ta1 and Ta2, a coarser mesh of k-points may change the gradient by up to a quarter, or by 0.04 × 10²¹ V/m² where it is small.", "The gradients are those of the magnetic state, whose order, uneven filling of the orbitals or slight distortion can give a site a gradient or an asymmetry that the structure's symmetry forbids. Where it makes a site's atoms differ, the largest is given. Vzz runs from +1.02 to +1.33 at Cr. An NQR line leaves out the hyperfine field of that order, which would split it.", "The remaining notes are on the crystal's structure and ground state.", "Another structure of this formula, one from OQMD in space group P6_3/mmc too but with its atoms arranged differently, lies 12 meV per atom below the crystal."]}, "run_times": {"this_property": ["r²SCAN single point with electric field gradients, 2 runs (24 atoms, spin-polarised): 1.7 min (224 k-points) and 2.5 min (540 k-points) on 16 vCPUs (Intel Xeon).", "r²SCAN single point (24 atoms, 300 k-points, spin-polarised): 1.8 min on 16 vCPUs (Intel Xeon).", "Together these used 96 vCPU-minutes."]}}